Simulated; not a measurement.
{"formula": "ScP5", "space_group": "P2_1/m", "property": "electric field gradients and quadrupole couplings", "method": {"name": "r²SCAN", "program": "dft", "known_error": "In our tests on 74 crystals, 83 quadrupole couplings of various elements lay typically 10% from the measured ones, and within 25% four times in five, though small ones can be far off."}, "notes": ["The gradients are for atoms at rest. Vzz is the tensor's principal value of largest size. A coupling is the size of eQVzz/h, for the isotope's tabulated quadrupole moment Q (Stone, IAEA, INDC(NDS)-0833, 2021). A site's number counts its element's sites in the structure's order."], "caution": "The crystal's structure or ground state is in some doubt; see the notes after the results.", "structure": {"cell": {"a": 4.824, "b": 9.172, "c": 5.213, "beta": 103.18}, "sites": [["Sc", "2e", -0.0054, 0.25, 0.3465], ["P", "2e", 0.2624, 0.25, 0.8835], ["P", "4f", 0.2778, 0.5273, 0.4045], ["P", "4f", 0.3825, 0.5949, 0.04]], "relaxed_in": "r²SCAN", "starting_structure": "a calculated one, made by putting other elements into a structure from the Materials Project or the Crystallography Open Database and relaxing it with the learned potential PET-OMat"}, "values": {"sites": {"Sc": {"Vzz_1e21_V_per_m2": 2.93, "asymmetry": 0.02, "Vzz_axis": "at 65° to its shortest bond (to P)", "isotope": "45Sc", "quadrupole_coupling_size_MHz": 15.6, "highest_NQR_line_MHz": 3.34}, "P1": {"Vzz_1e21_V_per_m2": -9.78, "asymmetry": 0.41}, "P2": {"Vzz_1e21_V_per_m2": -9.34, "asymmetry": 0.73}, "P3": {"Vzz_1e21_V_per_m2": -6.95, "asymmetry": 0.1}}}, "ground_state": {"method": "r²SCAN", "program": "dft", "energy_above_hull_meV_per_atom": 31, "magnetic_order": "none"}, "notes_on_the_results": {"notes": ["The remaining notes are on the crystal's structure and ground state.", "In r²SCAN, a gap as narrow as this crystal's is often half the real one, or less."]}, "run_times": {"this_property": ["r²SCAN single point with electric field gradients (12 atoms, 168 k-points): 10 s on 4 vCPUs (AMD EPYC)."]}}